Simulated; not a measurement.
{"formula": "Ru2HfSi", "space_group": "Fm-3m", "property": "point defect", "of": {"defect": "Si vacancy"}, "method": {"name": "HSE06 supercell at one k-point, with the atoms held where r²SCAN left them after a search in PBEsol, and corrected for its size", "program": "VASP 6.6.1, with our DFT code for the band gap and the permittivities, and pydefect 0.10.1 for the correction"}, "notes": ["The remaining notes are on the crystal's structure and ground state.", "In an intermetallic compound, boride, carbide or silicide of a transition metal, the gap in r²SCAN can be too wide as well as too narrow."], "caution": "Some of these results are doubtful; see the notes after them.", "values": {"host_band_gap_eV": 0.84, "stable_charges": null, "transition_levels": [{"charges": "0/-1", "above_valence_band_eV": null, "below_conduction_band_eV": null}, {"charges": "-1/-2", "above_valence_band_eV": null, "below_conduction_band_eV": null}, {"charges": "-2/-3", "above_valence_band_eV": null, "below_conduction_band_eV": null}, {"charges": "-3/-4", "above_valence_band_eV": null, "below_conduction_band_eV": null}]}, "structure": {"cell": {"a": 6.146}, "sites": [["Ru", "8c", 0.25, 0.25, 0.25], ["Hf", "4a", 0, 0, 0], ["Si", "4b", 0.5, 0.5, 0.5]], "relaxed_in": "r²SCAN", "starting_structure": "a calculated one from the Open Quantum Materials Database"}, "ground_state": {"method": "r²SCAN", "program": "our DFT code", "energy_above_hull_meV_per_atom": 0, "magnetic_order": "none"}, "notes_on_the_results": {"notes": ["Charges from +2 to −4 were calculated, in a supercell of 52 atoms whose images lie 9.7 Å apart. There, at one mean-value k-point, away from Γ, VASP relaxed ten defect structures with PBEsol, and then, with r²SCAN, the best at each charge that the defect held. A relaxation stops, often at its first step in the second functional, once it is predicted to gain under 4 meV more in the first or 8 meV in the second, and that gain is counted. One that runs out of steps may have up to 50 meV left. The size correction (after Kumagai and Oba) uses a static permittivity of 54. Across a direct gap of only 0.43 eV that permittivity may be too large, and so the correction too small.", "VASP then ran HSE06 on one of the defect's structures and on the perfect cell, with the atoms held. Those are the states that were stable in r²SCAN or might become so, and the hybrid hasn't tested any other charge. The valence-band top is the perfect cell's highest level, moved by r²SCAN's step from its k-point to the true top, and the gap of 0.8 eV is HSE06's by our DFT code. These values leave out spin–orbit coupling, which narrows the ground state's gap by 0.04 eV.", "As the Fermi level rises through the gap, the defect's charge seems to go from 0 to −1, then −2, then −3, then −4. (0/−1) isn't settled: at a charge of 0, a further hole may well be held like the one before it, but this method can't show by how much. (−1/−2) isn't settled: at a charge of −1, a further hole may well be held like the one before it, but this method can't show by how much. (−2/−3) isn't settled: at a charge of −2, a further hole may well be held like the one before it, but this method can't show by how much. (−3/−4) isn't settled: at a charge of −3, its hole might trap itself in so polar a crystal, and no distortion that would trap it was calculated. It isn't known whether the defect can turn positive.", "Counting from the valence-band top, the study from r²SCAN's energies, in the same gap, has (0/−1) not settled; (−1/−2) not settled; (−2/−3) not settled; (−3/−4) not settled. Not all of that study's levels are settled.", "At a charge of −4, its 8 nearest Ru (at first 2.66 Å away) move about 0.05 Å outwards, and its 6 nearest Hf (at first 3.07 Å away) move about 0.05 Å inwards."], "on_the_method": {"known_error": "This sort of defect wasn't checked systematically, but donors' levels deeper than 0.1 eV were 0.3 eV from measured ones on average, and anion vacancies' 0.5 eV."}}, "run_times": {"this_property": ["Our DFT code, r²SCAN single point (4 atoms, 6×6×6 k-mesh): 5 s on 4 vCPUs (Intel Xeon).", "Our DFT code, HSE06 single point (4 atoms, 6×6×6 k-mesh): 8 s on 16 vCPUs (Intel Xeon).", "Our DFT code, r²SCAN single point with band energies (4 atoms, 7×7×7 k-mesh, bands at 4 k-points): 5 s on 4 vCPUs (Intel Xeon).", "Our DFT code, r²SCAN DFPT Γ-point phonons, permittivity and Born charges with their ground state (4 atoms, 9×9×9 k-mesh, 14×14×14 k-mesh for the density and further k-points of its own for the field's response): 35 s on 4 vCPUs (AMD EPYC).", "pydefect, finite-size charge corrections, 10 runs: 1 to 3 s each on 4 vCPUs (AMD EPYC), summing to 16 s.", "Its runs, timed or not, include those on the perfect crystal, and the semilocal search for the defect's structures."]}}